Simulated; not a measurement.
{"formula": "Ba6Ni2In", "space_group": "Immm", "property": "relaxed structure and formation energy", "method": {"name": "r²SCAN", "program": "dft", "known_error": "On magnetic metals in our tests, it missed measured formation enthalpies by 0.08 eV per atom and volumes by 2% on average. Its competing phases and elements may have used any of our builds. Put on one zero, their energies agreed within 0.13 meV per atom in nine of ten, but about one magnetic run in fifty ended in another state."}, "notes": ["A learned potential took the relaxation's first steps, and DFT finished it. No distortion of lower symmetry was looked for, except any that an order of spins or orbitals brings, so the crystal may be unstable against one.", "The hull is built from a list of measured and predicted phases of these elements, in the same method. Most of those were relaxed by a learned potential and then loosely by DFT, which in a few left the potential's cell as it was.", "In our tests the cohesive energies of 22 transition metals missed by 0.4 eV per atom on average, and a compound carries its elements' errors in proportion.", "The states at the Fermi level are averaged over about 0.1 eV.", "A label such as Ba1 counts that element's sites, in the structure's order.", "The formation energy is relative to bcc Ba, ferromagnetic fcc Ni and tetragonal In.", "Our list of phases has no other structure of this formula, so none was compared."], "caution": "Some of these results are doubtful; see the notes after them.", "structure": {"cell": {"a": 10.801, "b": 11.585, "c": 11.697}, "sites": [["Ba", "8l", 0, 0.2958, 0.2161], ["Ba", "8m", 0.1953, 0, 0.1739], ["Ba", "8n", 0.3018, 0.3234, 0], ["Ni", "4g", 0, 0.0985, 0], ["Ni", "4i", 0, 0, 0.4019], ["In", "2b", 0, 0.5, 0.5], ["In", "2d", 0.5, 0, 0.5]], "relaxed_in": "r²SCAN", "before_relaxation": {"source": "a calculated one from the Alexandria database", "space_group": "Immm", "cell": {"a": 10.797, "b": 11.435, "c": 11.825}, "sites": [["Ba", "8l", 0, 0.2956, 0.2243], ["Ba", "8m", 0.1965, 0, 0.1763], ["Ba", "8n", 0.295, 0.321, 0], ["Ni", "4g", 0, 0.1031, 0], ["Ni", "4i", 0, 0, 0.4002], ["In", "2b", 0, 0.5, 0.5], ["In", "2d", 0.5, 0, 0.5]]}}, "values": {"formation_energy_eV_per_atom": -0.078, "energy_above_hull_meV_per_atom": 84, "cohesive_energy_eV_per_atom": 2.74, "band_gap_eV": 0.0, "states_at_fermi_level_per_eV_per_atom": 0.83, "unenhanced_sommerfeld_coefficient_mJ_per_K2_per_mol_of_atoms": 1.97, "density_g_per_cm3": 4.79, "volume_Å3_per_atom": 40.66, "magnetic_order": "ferromagnetic", "kind_of_order_is_decided_in_this_method": true, "net_moment_μB_per_formula_unit": 1.65, "dimensions_of_bonding": 3, "is_polar": false, "nearest_neighbours_Å": {"Ni–Ni": 2.28, "Ba–Ni": 3.14, "Ba–In": 3.46}, "neighbours": {"Ba1": "2 Ni at 3.41 and 4.06 Å, 2 In at 3.46 and 4.08 Å and 8 Ba at 4.05 to 4.25 Å", "Ba2": "3 Ni (2 at 3.14 and 1 at 3.40 Å), 1 In at 3.87 Å and 10 Ba at 4.05 to 4.42 Å", "Ba3": "2 Ni at 3.18 Å (42° apart), 2 In at 3.85 and 4.32 Å and 10 Ba at 4.09 to 4.42 Å [1 more Ni at 4.17 Å]", "Ni1": "1 Ni at 2.28 Å and 6 Ba (4 at 3.14 and 2 at 3.41 Å)", "Ni2": "1 Ni at 2.30 Å and 8 Ba (4 at 3.18, 2 at 3.40 and 2 at 4.06 Å)", "In1": "12 Ba (4 at 3.87, 4 at 4.08 and 4 at 4.32 Å) [icosahedron]", "In2": "8 Ba (4 at 3.46 and 4 at 3.85 Å) [distorted cube]"}, "energy_above_that_mixture_meV_per_atom": 84}, "notes_on_the_results": {"notes": ["DFT often gives a metal weak moments that the real one lacks, so this one's may not be real."]}, "run_times": {"relaxation_and_ground_state": ["The learned potential PET-OMat, first guess at the structure, which DFT may not use (18 atoms): 9 s on 4 vCPUs (AMD EPYC).", "r²SCAN single point (18 atoms, 16 k-points, spin-polarised): 1.8 min on 4 vCPUs (Intel Xeon).", "r²SCAN single point, 16 runs (light settings): from 13 s (18 atoms, 72 k-points) to 3.6 min (36 atoms, 32 k-points, spin-polarised) on 16 vCPUs, summing to 22 min.", "r²SCAN relaxation, 5 runs (spin-polarised): from 98 s (18 atoms, 5×5×5 k-mesh, 2 steps) to 5.3 min (36 atoms, 30 k-points, 6 steps) on 16 vCPUs, summing to 16 min.", "r²SCAN single point with band energies (18 atoms, 192 k-points, bands at 70 k-points, spin-polarised): 3.6 min on 16 vCPUs (Intel Xeon).", "Together these used 11 vCPU-hours."]}}